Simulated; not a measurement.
{"formula": "Li3ClF2", "space_group": "Immm", "property": "spin–orbit splittings at the band edges", "method": {"name": "r²SCAN with spin–orbit coupling", "program": "dft", "known_error": "In our tests on 11 semiconductors with no atom heavier than tellurium, r²SCAN's split-off energies were typically 5% under the measured ones (in Carrier and Wei, arXiv:cond-mat/0403409), while its gaps are usually too narrow, and its spin splittings have had only one test against measurement (Sakano et al., arXiv:1205.3005)."}, "notes": ["The bands, and so the gap, were made self-consistent with spin–orbit coupling, with no atom moved.", "The crystal has an inversion, which with time reversal keeps every level twofold, so no band's spins are split.", "Coordinates of k are in the reciprocal axes of the conventional cell.", "The remaining notes are on the crystal's structure and ground state.", "The gap of a halide in r²SCAN is typically 25 to 35% too narrow, by our tests."], "structure": {"cell": {"a": 3.374, "b": 3.843, "c": 10.316}, "sites": [["Li", "2a", 0, 0, 0], ["Li", "4j", 0.5, 0, 0.2868], ["Cl", "2c", 0.5, 0.5, 0], ["F", "4i", 0, 0, 0.1901]], "relaxed_in": "r²SCAN", "starting_structure": "a calculated one from the Alexandria database"}, "values": {"r²SCAN_gap_without_the_coupling_eV": 7.49, "r²SCAN_gap_with_the_coupling_eV": 7.49, "valence_top_at": "near k = (0, 0.56, 0)", "conduction_bottom_at": "Γ", "valence_spin_splitting_meV": 0, "valence_spin_splitting_coefficient_α_eV_Å": 0, "conduction_spin_splitting_meV": 0, "conduction_spin_splitting_coefficient_α_eV_Å": 0}, "ground_state": {"method": "r²SCAN", "program": "dft", "energy_above_hull_meV_per_atom": 29, "magnetic_order": "none"}, "notes_on_the_results": {"notes": ["Without the coupling, neither edge is a threefold level that lies clear of the other bands, so no split-off energy is given."]}, "run_times": {"this_property": ["r²SCAN+SOC single point with band energies (6 atoms, 144 k-points, with a search for the band edges over many further k-points): 5 s on 16 vCPUs (Intel Xeon)."]}}